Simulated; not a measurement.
{"formula": "Y2O3", "space_group": "C2/m", "property": "surface energy and band edges", "of": {"face": "(1 0 0)", "termination": "half a plane of O, with YO at 0.43 Å beneath it as cut"}, "method": {"name": "r²SCAN on a slab, with HSE06 for the band edges that are marked so", "program": "dft", "known_error": "In our tests on ten faces, ionisation energies were on average 0.4 eV off in HSE06 and 0.8 in r²SCAN, and up to 1.1 and 1.7 too low (MgO), and seven faces' affinities 0.3 and 0.4 eV off on average, and up to 0.9 and 1.2; the surface energy is untested."}, "notes": ["The band edges are the crystal's own, and leave out the face's states in the gap.", "The cut leaves half of one plane on each side, and a face that ends in a whole plane can have very different values.", "The cut breaks 23.3 Y–O (2.24 to 2.71 Å) bonds per nm², for the two new faces together.", "The slab is bare and stoichiometric. A learned potential (PET-OMat) chose its cut and starting positions, from which r²SCAN relaxed it, with its middle held. A reconstruction may have been missed.", "The remaining notes are on the crystal's structure and ground state.", "A real form can lie above another if it is made at high pressure or temperature. DFT can also misrank two forms, as r²SCAN puts rutile above anatase, and hcp Co above bcc.", "The gap in r²SCAN is typically 20 to 30% too narrow, by our tests."], "caution": "Some of these results are doubtful; see the notes after them.", "values": {"surface_energy_J_per_m2": 1.25, "ionisation_energy_eV": 6.49, "electron_affinity_eV": 1.91, "ionisation_energy_hse06_eV": 7.21, "electron_affinity_hse06_eV": 1.6, "gap_at_face_eV": 4.2, "filled_surface_states_above_valence_top_eV": 0.39, "tensile_surface_stress_averaged_over_directions_N_per_m": -0.3, "outer_atoms_move_out_from_slab_middle_A": {"O": -0.34}}, "measured": ["Measured on Y2O3 (Ia-3): electron affinity 1.84 eV.", "Measured on Y2O3 (monoclinic, C2/m): mean surface energy 2.78 J/m² (surface enthalpy)."], "structure": {"cell": {"a": 13.947, "b": 3.489, "c": 8.613, "beta": 100.2}, "sites": [["Y", "4i", 0.1353, 0, 0.4875], ["Y", "4i", 0.1906, 0, 0.137], ["Y", "4i", 0.4671, 0, 0.1866], ["O", "2a", 0, 0, 0], ["O", "4i", 0.0291, 0, 0.6569], ["O", "4i", 0.2934, 0, 0.3767], ["O", "4i", 0.3254, 0, 0.0302], ["O", "4i", 0.3724, 0, 0.7177]], "relaxed_in": "r²SCAN", "starting_structure": "a calculated one from the Materials Project", "slab": {"atoms": 90, "thickness_A": 20.6, "surface_cell": {"a": 6.98, "b": 8.61, "gamma": 90.0}}}, "ground_state": {"method": "r²SCAN", "program": "dft", "energy_above_hull_meV_per_atom": 34, "magnetic_order": "none"}, "notes_on_the_results": {"notes": ["Relaxing forms new Y–O bonds of 2.41 Å in place of severed ones.", "It moves O atoms by up to 1.0 Å, so the values are of a face that has rearranged, and may no longer end as it was cut.", "Another cut of this face gives 1.32 J/m², as the mean of its two sides.", "The remaining notes are on the crystal's structure and ground state.", "The crystal lies 34 meV per atom above another structure of this formula, a measured one (COD 1513300) in space group Ia-3."]}, "run_times": {"this_property": ["The learned potential PET-OMat, first guess at the structure, which DFT may not use (15 atoms): 14 s on 4 vCPUs (Intel Xeon).", "The learned potential PET-OMat, screening and relaxations of candidate slabs, 3 runs (at most 128 atoms): from 47 s (1 face) to 9.7 min (16 faces) on 16 vCPUs (AMD EPYC), summing to 12 min.", "r²SCAN relaxation in a fixed cell, 8 runs (cell with vacuum): from 8 s (30 atoms, 10 k-points, 5 steps) to 85 s (135 atoms, 4 k-points, 5 steps) on 16 vCPUs (AMD EPYC), summing to 4.2 min.", "r²SCAN single point, 7 runs: from 9 s (15 atoms, 60 k-points) to 30 s (30 atoms, 18 k-points, cell with vacuum) on 4 vCPUs (AMD EPYC), summing to 2.0 min.", "r²SCAN single point, 10 runs: from 6 s (30 atoms, 36 k-points) to 50 s (135 atoms, 6 k-points, cell with vacuum) on 16 vCPUs (AMD EPYC), summing to 3.5 min.", "r²SCAN single point with band energies, 4 runs (cell with vacuum): from 21 s (45 atoms, 12 k-points, bands at 25 k-points) to 1.9 min (135 atoms, 6 k-points, bands at 17 k-points) on 16 vCPUs (AMD EPYC), summing to 4.0 min.", "r²SCAN single point with band energies, 2 runs (15 atoms, 36 k-points, bands at 1 k-point): 6 to 7 s each on 4 vCPUs (AMD EPYC).", "HSE06 single point with band energies (15 atoms, 36 k-points, bands at 3 k-points): 24 s on 16 vCPUs (Intel Xeon).", "HSE06 single point, 4 runs (cell with vacuum): from 3.4 min (30 atoms, 8 k-points) to 50 min (60 atoms, 4 k-points) on 16 vCPUs (AMD EPYC), summing to 82 min.", "Together these used 29 vCPU-hours.", "These runs were for 4 cuts of its faces together."]}}